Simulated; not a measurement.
{"formula": "Pd2SnBi", "space_group": "Pbcm", "property": "optical response and colour of a metal", "method": {"name": "r²SCAN", "program": "dft", "known_error": "In our tests on 21 metals, its reflectance near 633 nm missed the measured one by 4 percentage points in the median, but by 19 to 28 in copper, TiN and AuAl₂, and in an earlier test by 38 in VN."}, "notes": ["The spectrum is that of independent particles, without local fields or spin–orbit coupling. The free electrons' damping isn't calculated, but taken as 0.1 eV. The transitions between bands are smeared by 0.1 eV, and their lifetimes, which would smooth peaks and dips, are left out.", "A reflectance is a flat surface's at normal incidence, and the colour is that of its mirror reflection in daylight. They and ε are means over polarisations. The film is free-standing and has that mean ε, and the sunlight is AM1.5G. The sphere is far smaller than the wavelength, and a value for a range is a mean over photon energy.", "The lowest plasmon is taken as the first energy at which ε₁ rises through zero with an ε₂ under 2, or under 5 if that zero is sharp. The strongest peak of energy loss can lie far higher. Over 8 eV ε₁ often grazes zero, so the plasmon can be many eV wide, and another zero could have counted. Its energy hasn't been tested against measurement."], "structure": {"cell": {"a": 8.344, "b": 7.215, "c": 5.674}, "sites": [["Pd", "4c", 0.1105, 0.25, 0], ["Pd", "4c", 0.6392, 0.25, 0], ["Sn", "4d", 0.1243, 0.5786, 0.25], ["Bi", "4d", 0.3733, 0.0869, 0.25]], "relaxed_in": "r²SCAN", "starting_structure": "a calculated one from the Alexandria database"}, "values": {"unscreened_plasma_energy_of_free_electrons_eV": 5.14, "least_unscreened_plasma_energy_over_polarisations_eV": 4.97, "polarisation_of_plasmon_and_onset": "none, as they are those of the mean ε", "lowest_plasmon_eV": 11.66, "interband_onset_eV": null, "reflectance_percent": {"450 nm": 59, "550 nm": 68, "633 nm": 76, "650 nm": 76}, "permittivity_at_633_nm": {"ε1": -17, "ε2": 13}, "interband_ε2": {"0.5 eV": 116, "0.75 eV": 78, "1 eV": 49, "1.25 eV": 34, "1.5 eV": 24, "2 eV": 12, "3 eV": 8.2, "5 eV": 5.7}, "plasmonic_quality_−ε1/ε2_at_633_nm": 1.3, "colour_CIELAB": {"L*": 86, "a*": 2, "b*": 8, "C*": 9}, "sunlight_absorbed_by_an_opaque_piece_percent": 27, "daylight_through_a_10_nm_film_percent": 31, "width_of_hyperbolic_range_eV": 0.0, "absorption_of_a_small_sphere_in_water_um2_per_um3": {"400 to 700 nm": 20, "700 to 1350 nm": 3.0}, "mean_interband_ε2_from_800_to_2500_nm": 56}, "ground_state": {"method": "r²SCAN", "program": "dft", "energy_above_hull_meV_per_atom": 18, "magnetic_order": "none"}, "notes_on_the_results": {"notes": ["The free electrons' plasma energy is 5.14 eV (5.3 along a, 5.2 along b and 5.0 along c). With the transitions between bands, the lowest plasmon lies at 11.66 eV, where the mean ε₁ rises through zero and ε₂, with the free electrons' part, is 1.7.", "The mean ε₂ of the transitions between bands is already over 1 at 0.3 eV, the lowest energy that is looked at, so no onset is given. A clear window, in which it stays under 1 just above the plasmon, is looked for only where the plasmon lies under 5 eV.", "At 633 nm, by axis, ε is −20 + 12i along a, −21 + 13i along b and −10 + 15i along c. Depending on the polarisation, it reflects 80% along a, 81% along b and 66% along c, a contrast of 15 points.", "The absorption of a small sphere of it in water has no strong, clear peak between 0.5 and 5 eV, but rises to 93 μm² per μm³ by 5 eV. The sphere's plasmon needs ε₁ near −3.5 and a small ε₂.", "From 3.13 eV to 3.41 eV, ε₁ is negative for one polarisation and positive for another. But to count as hyperbolic it has to be larger in size than ε₂ in both, and no such range is 0.05 eV wide. Within that stretch it comes nearest at 3.28 eV, where ε is −4.6 + 8.1i along a, −4.5 + 7.9i along b and 0.36 + 10i along c."]}, "run_times": {"this_property": ["r²SCAN single point with independent-particle optics (16 atoms, 180 k-points, 90-point k-mesh for the optics, 269 bands, k·p interpolation between the k-points): 9.7 min on 4 vCPUs (Intel Xeon)."]}}